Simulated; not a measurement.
{"formula": "Sr2Bi2O2Se3", "space_group": "C2/m", "property": "point defect", "of": {"defect": "Li on Sr's site"}, "method": {"name": "HSE06 supercell at one k-point, with the atoms held where r²SCAN left them after a search in PBEsol, and corrected for its size", "program": "VASP 6.6.1, with our DFT code for the band gap and the permittivities, and pydefect 0.10.1 for the correction", "known_error": "Only two deep acceptors' levels were checked, which were 0.06 and 0.13 eV deeper than measured."}, "notes": ["Charges from +1 to −1 were calculated, in a supercell of 54 atoms whose images lie 10.2 Å apart. There, at one mean-value k-point, away from Γ, VASP relaxed nine defect structures with PBEsol, and then, with r²SCAN, the best at each charge that the defect held. A relaxation stops, often at its first step in the second functional, once it is predicted to gain under 4 meV more in the first or 8 meV in the second, and that gain is counted. One that runs out of steps may have up to 50 meV left. The size correction (after Kumagai and Oba) uses a static permittivity of 12 to 83 by axis.", "Only the nearest neighbours are listed, so longer bonds may be left out.", "A shallow level's depth isn't the hybrid's own, since the model takes its mass and permittivity from the study in r²SCAN.", "The remaining notes are on the crystal's structure and ground state.", "Without spin–orbit coupling, the gap in r²SCAN of a compound of Pb, Bi or Po can be far wider than the real one, as it is in PbTe and Bi₂Te₃.", "With spin–orbit coupling a gap in r²SCAN is usually too narrow, so it needn't be nearer the real one than the gap without."], "caution": "Some of these results are doubtful; see the notes after them.", "structure": {"cell": {"a": 13.566, "b": 4.101, "c": 9.581, "beta": 123.17}, "sites": [["Sr", "4i", 0.1069, 0, 0.3977], ["Bi", "4i", 0.3086, 0, 0.8624], ["O", "4i", 0.3126, 0, 0.6479], ["Se", "2a", 0, 0, 0], ["Se", "4i", 0.3714, 0, 0.2858]], "relaxed_in": "r²SCAN", "starting_structure": "a measured one from the Crystallography Open Database"}, "values": {"host_band_gap_eV": 1.69, "stable_charges": [0, -1], "transition_levels": [{"charges": "0/-1", "above_valence_band_eV": 0.0, "below_conduction_band_eV": 1.69, "kind": "shallow acceptor"}]}, "ground_state": {"method": "r²SCAN", "program": "our DFT code", "energy_above_hull_meV_per_atom": 0, "magnetic_order": "none"}, "notes_on_the_results": {"notes": ["VASP then ran HSE06 on two of the defect's structures and on the perfect cell, with the atoms held. Those are the states that were stable in r²SCAN or might become so, and the hybrid hasn't tested any other charge. The valence-band top is the perfect cell's highest level, moved by r²SCAN's step from its k-point to the true top, and the gap of 1.7 eV is HSE06's by our DFT code. These values leave out spin–orbit coupling, which narrows the ground state's gap by 0.45 eV.", "As the Fermi level rises through the gap, the defect's charge goes from 0 to −1. (0/−1) is shallow: no deeper state of its hole was found, and a hydrogen-like model with a calculated band mass of 0.46 free-electron masses binds it by under 0.01 eV. No positive state was found to be stable in the gap.", "Counting from the valence-band top, the study from r²SCAN's energies, in the same gap, has (0/−1) shallow, under 0.01 eV from the valence-band top by a hydrogen-like model.", "At a charge of −1, it has 3 O at 1.96 to 2.06 Å and 1 Se at 3.33 Å, where Sr had 3 O at 2.48 Å and 3 Se at 3.25 to 3.44 Å (of which 2 Se are now 4.26 Å away), and lies 0.9 Å off the site.", "In HSE06 some of the charge is in a band at a charge of 0, so that state is left out.", "These further numbers aren't settled. A state at a charge of 0 isn't counted, since some of the charge is in a band. If it is counted, then by HSE06's own states, at 0 and −1, (0/−1) lies 0.18 eV inside the valence band. The energy of so spread a hole depends on the cell. At its one k-point, the perfect crystal's highest filled level lies 0.40 eV below the valence-band top, and the hole gains up to 0.10 eV by exchange with itself.", "The remaining notes are on the crystal's structure and ground state.", "The crystal's relaxation began in space group P2_1/c with 18 atoms in the primitive cell, and ended within 0.03 Å of the higher symmetry of space group C2/m."]}, "run_times": {"this_property": ["Our DFT code, r²SCAN single point (9 atoms, 48 k-points): 8 s on 4 vCPUs (AMD EPYC).", "Our DFT code, HSE06 single point with band energies (9 atoms, 81 k-points, bands at 5 k-points): 2.6 min on 16 vCPUs (AMD EPYC).", "Our DFT code, r²SCAN single point with band energies (9 atoms, 108 k-points, bands at 4 k-points): 24 s on 4 vCPUs (AMD EPYC).", "Our DFT code, r²SCAN DFPT Γ-point phonons, permittivity and Born charges with their ground state (9 atoms, 81 k-points, 375-point k-mesh for the density and further k-points of its own for the field's response): 1.9 min on 16 vCPUs (AMD EPYC).", "pydefect, finite-size charge corrections, 10 runs: 2 to 3 s each on 4 vCPUs (AMD EPYC), summing to 24 s.", "Its runs, timed or not, include those on the perfect crystal, and the semilocal search for the defect's structures."]}}